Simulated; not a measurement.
{"subject": "Diffusion of one V adatom on bare GaAs(110)", "series": ["Adatoms on bare GaAs(110), in which the adatom changes", "V adatoms on bare faces of compounds and semiconductors, in which the substrate changes"], "substrate": "The cell has Ga₃₀As₃₀ and one adatom, in 11.98 × 11.30 Å at 90°, and is 24.0 Å high. The slab was cut from the bulk crystal, with 5 atomic layers and a bare, relaxed back. The lowest 2 are held. Its lattice constants are r²SCAN+rVV10's. The clean slab was relaxed in each semilocal method, also from one random shake, which found nothing lower by over 0.02 eV.", "method": {"r²SCAN+rVV10": "Plane-wave PAW in the DFT code, with a cutoff of 450 eV (the middle of a smooth one), 2 × 2 k-points shifted off Γ, Gaussian smearing of 0.01 eV extrapolated to zero, and a dipole correction. Spin is collinear, with a free moment. Each site and saddle is converged to 0.03 eV/Å on DFT's own forces, and each saddle's DFT curvature along its path is negative or nearly zero, unless a doubt says otherwise. Forces had an SCF tolerance of 1e-6 eV an atom, which is looser than the default. Each energy had the default, and the program's search for lower electronic states.", "rev-vdW-DF2": "Converged in the same way in the same cell, with a cutoff of 420 eV. Its points began at r²SCAN+rVV10's, and it had no search of its own for other sites or paths.", "PBEsol": "Converged in the same way in the same cell, with a cutoff of 420 eV. Its points began at r²SCAN+rVV10's, and it had no search of its own for other sites or paths.", "HSE06+D3(BJ)": "Single points on r²SCAN+rVV10's structures, at 420 eV, with the search for lower electronic states. D3 has its published weights, under which its coefficients can jump along a path, so the barriers are HSE06's without it. Only each route's highest saddle was repeated.", "search": "The learned potential PET-OMat-S v1.0.0, corrected to this case's 56 r²SCAN+rVV10 points, proposed the structures. From 16 unlike places it found 2 sites and traced 6 paths between sites. Exchange with the surface's atoms isn't covered. Every energy here is DFT's, but which sites a saddle joins, and the stability of each point in other directions, rest on that corrected potential. One more round let routes stop at minima beneath the surface that lie above the lowest site, and gave no clearly lower route on the corrected potential.", "left_out": "The energies have no zero-point or thermal part, and no spin–orbit coupling. The cell is neutral, and the surface has no defects but those named."}, "known_errors": ["Against 87 measured barriers on flat faces, mostly of metals, r²SCAN+rVV10's median error is 26% (0.08 eV), more often too high than too low, which misses our mark of 20%. Between cases that share an adatom or a substrate and differ by over 0.1 eV, it has the right order in 169 of 186 pairs, with a mean error of 47% of the mean difference. The measurements have errors too, and those of different laboratories sometimes differ severalfold. Only 9 of them aren't on metals (Ge(001), Si(001), TiO2(110), graphene), and there the median error is 31% (0.09 eV), or 26% in PBEsol.", "Against 26 measured adsorption energies of metal atoms, nearly all on metals, r²SCAN+rVV10's median error is 26% (0.53 eV; always guessing the measured median gives 15%), and it binds too strongly in 21. That misses our mark of 10%.", "A harder search from other starts, begun on another potential, was made for 19 random cases of this sort (4 slower ones, on the less symmetric faces above all, had not ended, and may do worse). It changed 1 of 18 barriers by over 0.03 eV (+0.12 eV), and 3 more had a value in only one of the searches. Rearranged structures are only met by chance, and it met one over 0.1 eV below the usual search's lowest in 4 of those cases. In one its lowest site was 0.1 eV (3%) lower.", "Thicker or wider slabs of this sort weren't tried with an adatom."], "meanings": "An adsorption energy is from the clean slab and the free atom, and is negative where the atom binds. A barrier for hopping is the highest saddle on the lowest route that was found from the adatom's lowest site to a copy of it, less that site's energy. A structure counts as rearranged, and not as a site, if an atom of the slab has left its place, or if the adatom lies over 2 Å below where it would touch the slab from above (by covalent radii).", "doubts": ["Some of these results are doubtful; see the notes after them."], "energies_eV": {"barrier for hopping, in the easiest direction": {"r²SCAN+rVV10": 0.851, "rev-vdW-DF2": 0.918, "PBEsol": 1.031, "HSE06": 0.727}, "barrier for hopping, in any other direction": {"r²SCAN+rVV10": 1.338, "rev-vdW-DF2": 0.996, "PBEsol": 1.198, "HSE06": 1.338}, "adsorption energy": {"r²SCAN+rVV10": -3.481, "rev-vdW-DF2": -3.643, "PBEsol": -4.029, "HSE06+D3(BJ)": -3.314}}, "agreement_between_methods": ["The barrier for hopping spans 0.304 eV among these 4 methods, or 34% of their mean size.", "The adsorption energy spans 0.715 eV among these 4 methods, or 20% of their mean size.", "They agree on the sign of each energy that more than one of them gives."], "rates_per_second": {"about": "At 25, 100, 250 and 400 °C, for crossing one copy of that saddle from the site that its barrier counts from, by transition-state theory with no tunnelling or recrossing. Every method takes r²SCAN+rVV10's prefactors, which treat the adatom alone, on a held slab, as a quantum harmonic oscillator. The prefactors haven't been checked against measurements, and an error of 0.1 eV in a barrier changes a rate 49-fold at 25 °C and 5.6-fold at 400 °C.", "hopping, in the easiest direction": {"prefactor": "4.9e12, 4.9e12, 4.8e12, 4.8e12 (from vibrations of 4.6, 5.8 and 6.4 THz at the site, and 4.8 and 7.3 THz across the saddle)", "r²SCAN+rVV10": "2.0e-2, 1.6e1, 3.1e4, 2.0e6", "rev-vdW-DF2": "1.5e-3, 1.9e0, 6.9e3, 6.4e5", "PBEsol": "1.8e-5, 5.8e-2, 5.6e2, 9.2e4", "HSE06": "2.5e0, 7.4e2, 4.8e5, 1.7e7", "fastest_over_slowest": "1.4e5, 1.3e4, 8.5e2, 1.9e2"}, "hopping, in any other direction": {"prefactor": "4.2e12, 4.2e12, 4.2e12, 4.2e12 (from vibrations of 4.6, 5.8 and 6.4 THz at the site, and 4.8 and 8.5 THz across the saddle)", "r²SCAN+rVV10": "1.0e-10, 3.5e-6, 5.4e-1, 4.0e2", "rev-vdW-DF2": "6.1e-5, 1.5e-1, 1.1e3, 1.5e5", "PBEsol": "2.3e-8, 2.7e-4, 1.2e1, 4.5e3", "HSE06": "1.0e-10, 3.5e-6, 5.4e-1, 4.0e2", "fastest_over_slowest": "6.0e5, 4.2e4, 2.0e3, 3.6e2"}}, "routes_in_r²SCAN+rVV10": {"barrier for hopping, in the easiest direction": "The route runs along the [1-10] chains. On the corrected potential the route has 3 moves, of 0.3, 2.2 and 2.2 Å, and advances by (4.0, 0.0) Å.", "barrier for hopping, in any other direction": "The route runs across the [1-10] chains. On the corrected potential the route has 2 moves, of 2.2 and 4.8 Å, and advances by (0.0, -5.7) Å."}, "sites_and_saddles_in_r²SCAN+rVV10": {"lowest site": {"nearest_neighbours_A": "1 Ga at 2.49, 1 As at 2.63, 1 Ga at 2.66, 1 As at 2.70, 1 As at 2.73, 1 As at 2.83, 1 Ga at 2.85", "height_over_the_clean_slab's_outermost_atom_A": -0.35, "most_displaced_atom_of_the_slab": "Ga, by 1.04 Å, with its neighbours 1 As at 2.45, 1 V at 2.49 Å", "adatom's_Bader_charge_e": 1.01, "adatom's_Hirshfeld_moment_muB": 2.65, "cell's_moment_muB": 3.0, "highest_filled_and_lowest_empty_level_at_the_sampled_k_points_from_the_vacuum_eV": {"r²SCAN+rVV10": [-5.0, -3.91], "HSE06+D3(BJ)": [-5.05, -3.67]}, "atoms_around_the_adatom_A": "V 0.00 0.00 0.00; Ga -2.14 1.14 0.53; As -1.82 -0.11 -1.89; Ga 0.08 -1.67 -2.07; As 0.10 2.67 0.33; As 0.14 -2.72 0.23; As 2.12 -0.17 -1.86; Ga 2.21 1.77 -0.31"}, "saddle of the hop in the easiest direction": {"energy_over_the_lowest_site_eV": 0.851, "nearest_neighbours_A": "1 Ga at 2.44, 1 As at 2.55, 1 As at 2.62, 1 Ga at 2.93", "height_over_the_clean_slab's_outermost_atom_A": 0.15, "most_displaced_atom_of_the_slab": "Ga, by 0.96 Å, with its neighbours 1 As at 2.41, 1 V at 2.44 Å", "adatom's_Bader_charge_e": 0.98, "adatom's_Hirshfeld_moment_muB": 2.84, "cell's_moment_muB": 3.0, "highest_filled_and_lowest_empty_level_at_the_sampled_k_points_from_the_vacuum_eV": {"r²SCAN+rVV10": [-4.74, -3.86], "HSE06+D3(BJ)": [-4.82, -3.51]}, "adatom's_rough_share_of_the_motion_along_the_path": 0.86, "atoms_around_the_adatom_A": "V 0.00 0.00 0.00; Ga -1.15 2.16 0.02; As -0.72 0.52 -2.39; As 1.31 -2.25 -0.26; Ga 1.26 -0.94 -2.47; As -2.58 -2.10 -0.19; As 1.14 3.40 -0.09; Ga -0.71 -3.43 -0.88; Ga -2.66 -0.93 -2.40; Ga 3.15 2.30 -0.78; As 3.26 0.47 -2.39"}, "saddle of the hop in another direction": {"energy_over_the_lowest_site_eV": 1.338, "place": "beneath the surface", "nearest_neighbours_A": "1 As at 2.39, 1 As at 2.40, 1 As at 2.71, 1 Ga at 2.72, 1 Ga at 2.76, 1 Ga at 2.81", "height_over_the_clean_slab's_outermost_atom_A": -0.6, "most_displaced_atom_of_the_slab": "Ga, by 1.51 Å, with its neighbours 1 As at 2.69, 1 V at 2.72 Å", "adatom's_Bader_charge_e": 0.99, "adatom's_Hirshfeld_moment_muB": 2.54, "cell's_moment_muB": 3.0, "highest_filled_and_lowest_empty_level_at_the_sampled_k_points_from_the_vacuum_eV": {"r²SCAN+rVV10": [-5.02, -4.27], "HSE06+D3(BJ)": [-5.34, -3.85]}, "adatom's_rough_share_of_the_motion_along_the_path": 0.87, "atoms_around_the_adatom_A": "V 0.00 0.00 0.00; As 2.28 -0.36 0.61; As -2.28 -0.22 0.71; As 0.02 2.21 -1.57; Ga 0.20 -2.48 1.10; Ga -2.11 0.83 -1.58; Ga 2.17 0.79 -1.60; As 0.03 -3.21 -1.48; Ga 0.04 -1.97 -3.58; Ga 0.04 4.11 -0.05; As -1.96 -0.51 -3.64"}, "other site 1": {"energy_over_the_lowest_site_eV": 0.532, "nearest_neighbours_A": "1 Ga at 2.53, 2 As at 2.61, 1 As at 2.62, 1 Ga at 3.01", "height_over_the_clean_slab's_outermost_atom_A": 0.16, "most_displaced_atom_of_the_slab": "Ga, by 0.83 Å", "adatom's_Bader_charge_e": 0.97, "adatom's_Hirshfeld_moment_muB": 2.74, "cell's_moment_muB": 3.0, "highest_filled_and_lowest_empty_level_at_the_sampled_k_points_from_the_vacuum_eV": {"r²SCAN+rVV10": [-4.79, -3.81]}, "atoms_around_the_adatom_A": "V 0.00 0.00 0.00; Ga 0.00 2.53 -0.07; As -2.01 -1.65 -0.26; As 2.01 -1.65 -0.26; As 0.00 1.05 -2.40; Ga 0.00 -2.87 -0.89; Ga -1.98 -0.37 -2.45; Ga 1.98 -0.37 -2.45"}}, "clean_surface": {"band_edges_on_a_Γ_centred_2x2_mesh_from_the_vacuum_eV": {"r²SCAN+rVV10": [-5.17, -4.16], "HSE06+D3(BJ)": [-5.33, -4.0]}, "the_same_at_the_k_points_of_the_adatom's_runs,_which_can_miss_the_edges": {"r²SCAN+rVV10": [-5.54, -3.85], "HSE06+D3(BJ)": [-5.7, -3.67]}}, "free_atom": {"moment_muB": {"r²SCAN+rVV10": 5.0, "rev-vdW-DF2": 5.0, "PBEsol": 5.0, "HSE06+D3(BJ)": 5.0}, "has_fractional_occupations_in": ["rev-vdW-DF2", "PBEsol"], "note": "Each is that method's lowest state, while the real atom has 3 unpaired electrons (by ASE's table)."}, "notes_on_the_results": {"doubts": ["At the lowest site the atom lies within the top layers, with six or more of their atoms around it, so it is no ordinary adatom.", "The saddle of the hop in another direction lies beneath the surface.", "For the saddle of the hop in another direction, the program warned in HSE06+D3(BJ) that D3's coefficients switch near this geometry, which affects the adsorption energy."]}, "run_times": ["r²SCAN+rVV10 relaxation of a clean slab (60 atoms): 88 s on 16 vCPUs (AMD EPYC).", "search for sites and paths on the learned potential PET-OMat-S v1.0.0 (61 atoms): 95 s on 8 vCPUs (Intel Xeon).", "r²SCAN+rVV10 single points that steer the search in the DFT code, 17 runs (61 atoms): 16 to 30 s each on one H100.", "search for sites and paths on the learned potential PET-OMat-S v1.0.0, corrected to the DFT points so far, 6 runs (61 atoms): 134 to 890 s each on 8 vCPUs (AMD EPYC, Intel Xeon).", "r²SCAN+rVV10 points that settle a minimum, and its search for lower states, in the DFT code, 3 runs (61 atoms): 30 to 65 s each on one H100.", "r²SCAN+rVV10 points that settle a saddle, and its search for lower states, in the DFT code, 3 runs (61 atoms): 38 to 73 s each on one H100.", "r²SCAN+rVV10 single point of a clean slab, with the search for lower states, in the DFT code (60 atoms): 107 s on 16 vCPUs (AMD EPYC).", "r²SCAN+rVV10 states of a free atom in the DFT code (1 atoms): 68 s on 8 vCPUs (AMD EPYC).", "r²SCAN+rVV10 single point of a clean slab, for its band edges, in the DFT code (60 atoms): 7 s on one H200.", "r²SCAN+rVV10 single points for the adatom's vibrations in the DFT code, 3 runs (61 atoms): 25 to 45 s each on one H100.", "rev-vdW-DF2 relaxation of a clean slab, 2 runs (60 atoms): 38 to 86 s each on 16 vCPUs (AMD EPYC, Intel Xeon).", "rev-vdW-DF2 single point of a clean slab, with the search for lower states, in the DFT code (60 atoms): 60 s on 16 vCPUs (AMD EPYC).", "rev-vdW-DF2 states of a free atom in the DFT code (1 atoms): 48 s on 8 vCPUs (AMD EPYC).", "rev-vdW-DF2 points that settle a minimum, and its search for lower states, in the DFT code (61 atoms): 34 s on one H100.", "rev-vdW-DF2 points that settle a saddle, and its search for lower states, in the DFT code, 2 runs (61 atoms): 79 to 153 s each on one H100.", "PBEsol relaxation of a clean slab, 2 runs (60 atoms): 19 to 67 s each on 16 vCPUs (AMD EPYC, Intel Xeon).", "PBEsol single point of a clean slab, with the search for lower states, in the DFT code (60 atoms): 86 s on 16 vCPUs (Intel Xeon).", "PBEsol states of a free atom in the DFT code (1 atoms): 22 s on 8 vCPUs (AMD EPYC).", "PBEsol points that settle a minimum, and its search for lower states, in the DFT code (61 atoms): 28 s on one H100.", "PBEsol points that settle a saddle, and its search for lower states, in the DFT code, 2 runs (61 atoms): 32 to 56 s each on one H100.", "HSE06+D3(BJ) single point of a clean slab, with the search for lower states, in the DFT code (60 atoms): 33 s on one H200.", "HSE06+D3(BJ) states of a free atom in the DFT code (1 atoms): 238 s on 8 vCPUs (Intel Xeon).", "HSE06+D3(BJ) single point of a clean slab, for its band edges, in the DFT code (60 atoms): 12 s on one H200.", "HSE06+D3(BJ) single points, with the search for lower states, in the DFT code (61 atoms): 176 s on one H100."]}